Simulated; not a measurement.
{"formula": "CaAg4Ge2", "space_group": "Cmmm", "property": "orbital make-up of the electronic states", "method": {"name": "r²SCAN, with Löwdin's projections of the states", "program": "our DFT code", "known_error": "In our tests on 61 crystals, our DFT code and VASP agreed within 0.05 eV on a centre and 1 point on a share nine times in ten, but another choice of orbitals often changes a share by 10 to 60% of itself, and typically moves a centre by 0.1 eV, or by 0.3 for an early metal's d and 0.7 for a metal's p."}, "notes": ["Our DFT code projects the states on free atoms' orbitals, made orthogonal by Löwdin's method, and our own script averages over energy, so counts and shares are approximate.", "A shell's centre is the mean energy of the middle 80% of its filled states, over all its element's atoms, and its marks are the means around their 10% and 90% points. Its count includes its share of the bonds, so a formally empty shell has one too.", "Energies are from the Fermi level, and states are counted down to −12 eV, or −17 for Ge 4s and Ge 4p. A shell may have gaps between its marks, so its centre is a mean and needn't be a level. Weight in a distant band can pull a mark far out, and the centre too.", "Densities of states are of both spins, and are converged to about 5%, except beside narrow peaks and in dips. Those at the Fermi level are averaged over about 0.1 eV, so beside a steep edge they take in its tail.", "The rest of the states lies in shells that aren't named, such as most elements' outer s, or in no orbital, as between the atoms. Most metals' empty p shells aren't projected on, so their neighbours' counts and shares take in part of that weight.", "The empty d shell of Ca is projected on for the shares, and not for the counts.", "The d shell of Ca is wide enough to take in part of the neighbours' states, so its weight at the Fermi level can be too high."], "values": {"filled_shells": {"Ag 4d": {"electrons_per_atom": 9.8, "centre_eV": -4.94, "lower_mark_eV": -6.0, "upper_mark_eV": -3.7}, "Ge 4s": {"electrons_per_atom": 1.6, "centre_eV": -8.77, "lower_mark_eV": -10.7, "upper_mark_eV": -2.5}, "Ge 4p": {"electrons_per_atom": 3.4, "centre_eV": -2.96, "lower_mark_eV": -6.6, "upper_mark_eV": -0.5}}, "states_at_the_fermi_level_per_eV_per_atom": 0.31, "mean_states_per_eV_per_atom_in_ranges_from_the_fermi_level": {"−1.5 to 0 eV": 0.38, "−0.3 to 0 eV": 0.35, "0 to 0.3 eV": 0.29, "0 to 1.5 eV": 0.25}, "shares_at_the_fermi_level_percent": {"Ge 4p": 40, "Ca 3d": 12, "Ag 4d": 11, "Ge 4s": 6, "the rest": 31}, "states_at_the_fermi_level_per_eV_per_atom_of_its_element": {"Ca 3d": 0.25, "Ag 4d": 0.056, "Ge 4s": 0.062, "Ge 4p": 0.43}}, "structure": {"cell": {"a": 4.306, "b": 14.741, "c": 4.307}, "sites": [["Ca", "2a", 0, 0, 0], ["Ag", "4i", 0, 0.3165, 0], ["Ag", "4j", 0, 0.1828, 0.5], ["Ge", "4j", 0, 0.4182, 0.5]], "relaxed_in": "r²SCAN", "starting_structure": "a calculated one from the Alexandria database"}, "ground_state": {"method": "r²SCAN", "program": "our DFT code", "energy_above_hull_meV_per_atom": 42, "magnetic_order": "none"}, "notes_on_the_results": {"notes": ["Within 1.5 eV of the Fermi level the density of states, per eV and atom and averaged over about 0.1 eV, is highest (0.47) at −0.60 eV. Within 1.5 eV of the Fermi level it is lowest (0.22) at +1.15 eV."]}, "run_times": {"this_property": ["Our DFT code, r²SCAN single point with density of states, 2 runs (7 atoms, 648 k-points, 3,840-point k-mesh for the density of states): 29 s each on 16 vCPUs (AMD EPYC).", "Of these, the runs added for the analysis of the shells (methods run: r²SCAN) used 7.7 vCPU-minutes.", "Of these, the runs added for the analysis of the Fermi level (methods run: r²SCAN) used 7.7 vCPU-minutes.", "A calculation may also rest on runs that weren't added for it."]}}